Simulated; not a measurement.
{"material": "CrB₂ on ZnS(110)", "family": "semiconductors under one contact", "design": {"semiconductor": "ZnS", "face": "(110)", "contact": "CrB2"}, "method": "Our DFT code. The contact is strained by up to 7% to fit the semiconductor's face, in up to eight orientations. For each, the learned potential PET-MAD searches where the two crystals end and how their outer atoms lie. Cells are ranked by its interface energy plus its energy for straining 1 nm of the contact. The lowest four, of those within 0.4 J/m² of the lowest, are relaxed in r²SCAN with PAW at 480 eV. Each alternates semiconductor and contact, with no vacuum and two interfaces, which are searched separately. Unless the face is polar, its barrier is the mean of the two. The electrostatic potential in the semiconductor's middle places the bulk's HSE06 band edges against r²SCAN's Fermi level, and the result is the mean over the cells. A cell's k-mesh is shifted to leave out the zone's centre and its other high-symmetry points, so that r²SCAN's narrow gap holds the Fermi level back less. VASP supplied the edges' small steps from the k-mesh to the true extrema, and the valence edge's rise by spin–orbit coupling.", "check_against_measurements": {"summary": "The calculated electron barriers were compared with 84 published values, for cleanly laid metals and a few silicides on 16 semiconductors, and their difference between two semiconductors under one contact was 0.42 eV off (root mean square), or 0.38 eV without two partly finished cases. Diamond, SiC, GaN and ZnO were then set aside, as their barriers had been 0.6 to 1.2 eV off in separate checks of changing the contact, and on the other eleven it was 0.30 eV off, against 0.58 eV for predicting none, with barriers that were 0.16 eV too low on average, and nearly 0.4 eV on ZnS, ZnTe and CdTe. The difference between two contacts on one III–V crystal was worse than predicting none, and so was that between two nitrides or other such compounds on Si or Ge. On Ge, counting a later comparison, six of the seven contacts that were calculated under 0.35 eV measure 0.49 to 0.60. The ordered alloys, InAs, GaSb, AlSb, AlP, BP, BAs, BeTe, CdSe, the polar faces of CdS, compound contacts on any of these but Si and Ge, hole barriers, interface energies and the effect of changing the face are unchecked.", "properties": {"electron barrier": {"bar": "missed, with an error in a change of 0.42 eV, against a bar of 0.40 and 1.50 for predicting no change, once two partly finished cases are counted", "least_change_taken_as_resolved": "0.45 eV"}}, "failed": {"a barrier's change between two contacts on one III–V crystal": "an error in a change of 0.22 eV, against a bar of 0.40 and 0.17 for predicting no change", "a barrier's change between two nitrides or other such compounds on Si or Ge": "an error in a change of 0.36 eV, against a bar of 0.40 and 0.26 for predicting no change"}}, "no_result": "3 of its 3 cells gave no result, as their electrons didn't reach self-consistency, their distances or energies were impossible, or their runs were lost.", "run_times": ["structure search with the learned potential PET-MAD, 8 runs (192 to 267 atoms): 1,227 to 2,788 s each on 16 vCPUs (AMD EPYC)."]}